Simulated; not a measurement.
{"formula": "KScO2", "space_group": "R-3m", "property": "point defect", "of": {"defect": "interstitial H"}, "method": {"name": "r²SCAN supercell at one k-point, searched from several starting structures in PBEsol, corrected for its size, and set against HSE06's band edges", "program": "VASP 6.6.1, with our DFT code for the band edges and the permittivity, and pydefect 0.10.1 for the correction", "known_error": "Hydrogen's levels were 0.07 eV from measured ones on average in eight semiconductors, though in wide gaps it came out deep where a shallow state is also seen; formation energies were 0.5 eV off for Schottky and Frenkel pairs, nearly all in halides, and a like calculation of neutral oxygen vacancies was 0.8 eV off."}, "notes": ["Charges from +1 to −1 were calculated, in a supercell of 64 atoms whose images lie 9.6 Å apart. There, at one mean-value k-point, away from Γ, VASP relaxed ten defect structures with PBEsol, and then, with r²SCAN, the best at each charge that the defect held. A relaxation stops, often at its first step in the second functional, once it is predicted to gain under 4 meV more in the first or 8 meV in the second, and that gain is counted. One that runs out of steps may have up to 50 meV left. The size correction (after Kumagai and Oba) uses a static permittivity of 8.4 to 19.0 by axis.", "Only its likeliest places were calculated, so a lower one may have been missed. Only the nearest neighbours are listed, so longer bonds may be left out. HSE06 often makes so wide a gap too narrow, by a few tenths of an eV or, in the widest, by over 2 eV, so levels may lie further from one edge or both than is given, and one just inside the true gap may be missed. The edges' error also passes into the formation energies of charged states, and of those with a shallow or localised carrier.", "The remaining notes are on the crystal's structure and ground state.", "The gap in r²SCAN is typically 20 to 30% too narrow, by our tests."], "caution": "Some of these results are doubtful; see the notes after them.", "structure": {"cell": {"a": 3.213, "c": 18.314}, "sites": [["K", "3a", 0, 0, 0], ["Sc", "3b", 0, 0, 0.5], ["O", "6c", 0, 0, 0.226]], "relaxed_in": "r²SCAN", "starting_structure": "a calculated one from the Materials Project"}, "values": {"host_band_gap_eV": 5.36, "stable_charges": [1, -1], "transition_levels": [{"charges": "+1/-1", "above_valence_band_eV": 3.77, "below_conduction_band_eV": 1.59}], "formation_energy_with_fermi_level_at_valence_band_top_eV": {"+1": -1.26, "-1": 6.28}, "formation_energy_with_fermi_level_in_mid_gap_eV": 1.42, "growth_for_these_energies": {"favours_the_defect": "most", "chemical_potentials_from_elements_at_0_K_eV": {"H": -0.71}, "in_equilibrium_with": ["H₂ gas at 1000 K and 1 bar"]}}, "ground_state": {"method": "r²SCAN", "program": "our DFT code", "energy_above_hull_meV_per_atom": 0, "magnetic_order": "none"}, "notes_on_the_results": {"notes": ["Aligned by the mean electrostatic potential, HSE06's valence-band top lies 0.71 eV below r²SCAN's, and its conduction-band bottom 0.48 eV above r²SCAN's, whose gap is 4.18 eV with the supercell's settings. Unless it is said below, a deep level stays put while those edges move, so its depth changes by that edge's shift.", "The level (+1/−1) takes more than one electron at once (negative U), and there the charge 0 lies 0.63 eV higher with its electron self-trapped (and its self-interaction taken out).", "At a charge of +1, it has 1 O at 0.97 Å. At a charge of −1, it has 1 Sc at 1.80 Å and 3 K at 2.19 Å.", "These further numbers aren't settled. The distortion that traps the electron costs 2.69 eV, so that its light would peak at 1.71 eV.", "With the Fermi level at the valence-band top, the formation energy is 3.14 eV at a charge of 0. By these runs that charge is never stable.", "H₂ is taken as no richer than at 1000 K and 1 bar, and all else is at 0 K. Steam and hydrogen's other gaseous compounds are counted only as solids at 0 K, so in a crystal that hydrogen reduces easily the true formation energy is higher. With the Fermi level less than 1.26 eV above the valence-band top its energy is below zero, so it would form until it had pushed the Fermi level back."]}, "run_times": {"this_property": ["Our DFT code, r²SCAN single point (4 atoms, 196 k-points): 2 s on 4 vCPUs (AMD EPYC).", "Our DFT code, HSE06 single point with band energies (4 atoms, 100 k-points, bands at 4 k-points): 77 s on 16 vCPUs (Intel Xeon).", "Our DFT code, r²SCAN single point with band energies (4 atoms, 432 k-points, bands at 4 k-points): 4 s on 4 vCPUs (AMD EPYC).", "Our DFT code, r²SCAN DFPT Γ-point phonons, permittivity and Born charges with their ground state (4 atoms, 196 k-points, further k-points of its own for the field's response): 13 s on 4 vCPUs (AMD EPYC).", "pydefect, finite-size charge corrections, 18 runs: 2 to 4 s each on 4 vCPUs (AMD EPYC), summing to 44 s.", "Its runs, timed or not, include those on the perfect crystal, and any on an element, but not those behind its hull of competing phases."]}}